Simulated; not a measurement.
{"formula": "C5H4N2O5Pb", "space_group": "P2_1/c", "property": "surface energy and band edges", "of": {"face": "(0 1 1)", "termination": "HO, with CN (out of C2H5ON2) at 0.40 Å, CH5ON (out of C2H5ON2) at 0.90 Å and C at 1.46 Å beneath it as cut"}, "method": {"name": "r²SCAN+rVV10 on a slab, with HSE06 for the band edges that are marked so", "program": "dft", "known_error": "In our tests on ten faces, ionisation energies were on average 0.4 eV off in HSE06 and 0.8 in r²SCAN, and up to 1.1 and 1.7 too low (MgO), and seven faces' affinities 0.3 and 0.4 eV off on average, and up to 0.9 and 1.2; the surface energy is untested."}, "notes": ["The band edges are the crystal's own, and leave out the face's states in the gap.", "Layers, chains or molecules can stay where the learned potential left them, with forces under the limit, so the outer atoms' moves are unsure.", "The cut isn't flat, but goes round some atoms.", "The slab is bare and stoichiometric. A learned potential (PET-OMat) chose its cut and starting positions, from which r²SCAN+rVV10 relaxed it, with its middle held. A reconstruction may have been missed.", "The remaining notes are on the crystal's structure and ground state.", "Another structure of this formula may hold other molecules, as an isomer does, and then isn't a form of the same compound.", "The gap in r²SCAN+rVV10 is typically 20 to 30% too narrow, by our tests."], "caution": "Some of these results are doubtful; see the notes after them.", "structure": {"cell": {"a": 6.99, "b": 16.444, "c": 6.324, "beta": 111.05}, "sites": [["Pb", "4e", 0.2238, 0.0694, 0.4686], ["C", "4e", 0.0791, 0.7486, 0.7792], ["C", "4e", 0.2373, 0.6126, 0.8464], ["C", "4e", 0.2535, 0.6299, 0.3346], ["C", "4e", 0.2556, 0.7013, 0.8458], ["C", "4e", 0.449, 0.7424, 0.9114], ["O", "4e", 0.0601, 0.5808, 0.7923], ["O", "4e", 0.2447, 0.0717, 0.0917], ["O", "4e", 0.2595, 0.5542, 0.3297], ["O", "4e", 0.3754, 0.2127, 0.526], ["O", "4e", 0.3946, 0.5674, 0.9037], ["N", "4e", 0.0723, 0.6707, 0.2719], ["N", "4e", 0.4324, 0.6738, 0.4019], ["H", "4e", 0.0693, 0.2188, 0.7739], ["H", "4e", 0.1151, 0.0824, 0.9623], ["H", "4e", 0.2867, 0.019, 0.0495], ["H", "4e", 0.4357, 0.1409, 0.072]], "relaxed_in": "r²SCAN+rVV10", "starting_structure": "a measured one from the Crystallography Open Database", "slab": {"atoms": 204, "thickness_A": 16.7, "surface_cell": {"a": 6.99, "b": 17.62, "gamma": 82.6}}}, "values": {"surface_energy_J_per_m2": 0.35, "ionisation_energy_eV": 6.42, "electron_affinity_eV": 3.38, "ionisation_energy_hse06_eV": 6.88, "electron_affinity_hse06_eV": 3.04, "gap_at_face_eV": 2.61, "filled_surface_states_above_valence_top_eV": 0.42, "tensile_surface_stress_averaged_over_directions_N_per_m": 0.3, "outer_atoms_move_out_from_slab_middle_A": {"H": -0.29, "O": -0.54}}, "ground_state": {"method": "r²SCAN+rVV10", "program": "dft", "energy_above_hull_meV_per_atom": 95, "magnetic_order": "none"}, "notes_on_the_results": {"notes": ["Relaxing moves H atoms by up to 1.1 Å, so the values are of a face that has rearranged, and may no longer end as it was cut.", "The cut breaks 1.6 Pb–N (2.67 Å) bonds per nm², besides 1.6 Pb–O (3.00 Å) contacts and 6.6 H···O (1.64 to 1.80 Å) hydrogen bonds, for the two new faces together.", "The values leave out spin–orbit coupling, which takes the crystal's gap from 3.03 to 3.01 eV, and can move both band edges.", "The remaining notes are on the crystal's structure and ground state.", "Another structure of this formula, a measured one (COD 2015677) in space group P2_1/c too but with its atoms arranged differently, lies 26 meV per atom above the crystal."]}, "run_times": {"this_property": ["The learned potential PET-OMat, first guess at the structure, which DFT may not use (68 atoms): 21 s on 4 vCPUs (AMD EPYC).", "The learned potential PET-OMat, screening and relaxations of candidate slabs, 6 runs: from 9 s (at most 128 atoms) to 16 min (at most 200 atoms, 5 faces) on 16 vCPUs, summing to 40 min.", "r²SCAN+rVV10 relaxation in a fixed cell, 8 runs (3 k-points, cell with vacuum): from 99 s (136 atoms, 13 steps) to 3.7 min (204 atoms, 11 steps) on 16 vCPUs (Intel Xeon), summing to 24 min.", "r²SCAN+rVV10 single point, 15 runs: from 21 s (68 atoms, 30 k-points) to 3.0 min (204 atoms, 6 k-points, cell with vacuum) on 16 vCPUs (Intel Xeon), summing to 20 min.", "r²SCAN+rVV10 single point with band energies, 6 runs: from 9 s (68 atoms, 10 k-points, bands at 1 k-point) to 8.0 min (204 atoms, 6 k-points, bands at 14 k-points, cell with vacuum) on 16 vCPUs (Intel Xeon), summing to 24 min.", "HSE06 single point with band energies (68 atoms, 10 k-points, bands at 2 k-points): 26 s on 32 vCPUs (AMD EPYC).", "HSE06 single point, 4 runs (136 atoms, 2 k-points, cell with vacuum): 1.8 to 3.5 min each on 16 vCPUs (Intel Xeon), summing to 11 min.", "Together these used 32 vCPU-hours.", "These runs were for 4 cuts of its faces together."]}}